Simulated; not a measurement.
{"formula": "Ti", "space_group": "P6_3/mmc", "property": "relaxed structure and ground state", "method": {"name": "rVV10", "program": "VASP 6.6.1", "in_general": "The crystal is relaxed with density functional theory in VASP, a plane-wave PAW code, using rVV10, a nonlocal van der Waals functional, with spin. DFT starts from a learned potential's guess (PET-MAD or PET-OMat) where that lies near the starting structure, and from the starting structure too where the guess goes far. A few collinear magnetic orders are tried wherever a moment survives, and the relaxation keeps the starting symmetry unless such an order lowers it. All this is at 0 K, for perfectly ordered crystals, without zero-point energy, spin–orbit coupling or a Hubbard U. VASP gives the energies, forces and stresses, and our own optimiser moves the atoms and the cell, with the stress corrected for the finite cutoff."}, "structure": {"cell": {"a": 2.938, "c": 4.655}, "sites": [["Ti", "2c", "1/3", "2/3", 0.25]], "relaxed_in": "rVV10", "starting_structure": "a measured one from the Crystallography Open Database", "before_relaxation": {"space_group": "P6_3/mmc", "cell": {"a": 2.95, "c": 4.686}, "sites": [["Ti", "2c", "1/3", "2/3", 0.25]]}}, "values": {"volume_Å3_per_atom": 17.4, "density_g_per_cm3": 4.57, "formation_energy_eV_per_atom": 0.0, "band_gap_eV": 0.0, "magnetic_order": "none"}, "measured": ["Measured at an unlisted temperature: a = 2.950 Å and c = 4.686 Å (Acta Geologica Sinica 87, 1275, 2013; COD 9017383). The relaxed volume is 1.5% smaller."], "notes_on_the_results": {"notes": ["Relaxed Ti: space group P6_3/mmc, 2 atoms in the primitive cell, 17.40 Å³ per atom, 4.57 g/cm³", "Neighbours: Ti has 12 Ti (6 at 2.88 and 6 at 2.94 Å) [anticuboctahedron].", "Formation energy: 0.000 eV per atom, from hcp Ti (space group P6_3/mmc).", "Magnetism: no moments. No lower state came from starting with parallel or opposed spins.", "Band gap (rVV10): none, so it is a metal. The density of states at the Fermi level, averaged over about 0.1 eV, is 0.99 per eV per atom."]}, "run_times": {"this_calculation": ["VASP, rVV10 single point, 7 runs (light settings): from 14 s (2 atoms, 1,568 k-points) to 88 s (4 atoms, 784 k-points, spin-polarised) on 16 vCPUs, summing to 4.0 min.", "The learned potential PET-OMat, finite-difference Hessian to precondition DFT's relaxation, 2 runs (2 atoms): 10 to 11 s each on 4 vCPUs (Intel Xeon).", "VASP, rVV10 relaxation, 2 runs (2 atoms): 46 s (1,764 k-points, 4 steps) and 94 s (3,888 k-points, 3 steps) on 16 vCPUs (AMD EPYC).", "VASP, rVV10 single point with band energies (2 atoms, 1,521 k-points, bands at 236 k-points): 30 s on 16 vCPUs (Intel Xeon).", "Together these used 1.9 vCPU-hours."]}}